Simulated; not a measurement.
{"formula": "SrCF", "space_group": "C2/m", "property": "Seebeck coefficient against doping and temperature", "of": {"carriers": "electrons"}, "method": {"name": "Boltzmann equation at a constant relaxation time, on HSE06's bands with spin–orbit coupling, as our own script fitted them to its levels and r²SCAN's", "program": "The DFT code and BoltzTraP2 26.3.1", "known_error": "In our only tests with gaps over 1 eV in r²SCAN, on three oxides and TiCoSb, whose gaps reach 2.2 eV, it fell short of all 14 measured coefficients, typically by a third."}, "notes": ["BoltzTraP2 interpolated the bands from 311 k-points that symmetry leaves distinct, and misses further points near the edges by about 1 meV.", "Each mass is that of one parabolic band with as many electrons and the same conductivity or Seebeck coefficient.", "The values without an axis are for grains of all orientations side by side. In so low a symmetry the axes are the conductivity's principal ones, which are found anew at each doping and temperature.", "While one sign of carrier conducts, the coefficient depends on how the relaxation time changes with energy, and not on its length. The second set of values has scattering in proportion to the density of states, which in doped crystals missed measurements by more, nearly always falling short, and sometimes had the wrong sign.", "Doping only moves the Fermi level in the static crystal's bands, which is crude at 10²¹ per cm³. Phonon drag and polarons are left out, and whether the crystal can be so doped or so heated isn't calculated.", "The remaining notes are on the crystal's structure and ground state.", "The gap in r²SCAN is typically 20 to 30% too narrow, by our tests."], "caution": "Some of these results are doubtful; see the notes after them.", "structure": {"cell": {"a": 7.198, "b": 4.097, "c": 7.235, "beta": 95.52}, "sites": [["Sr", "4i", 0.1469, 0, 0.2676], ["C", "4i", 0.453, 0, 0.0682], ["F", "4i", 0.1775, 0, 0.613]], "relaxed_in": "r²SCAN", "starting_structure": "a calculated one from the Alexandria database"}, "values": {"net_doping_per_cm3": [1e+18, 1e+19, 1e+20, 1e+21], "seebeck_coefficient_microvolt_per_K": {"300 K": [-558, -361, -176, -56], "600 K": [-654, -457, -264, -106], "900 K": [-713, -515, -319, -144]}, "seebeck_coefficient_with_scattering_by_density_of_states_microvolt_per_K": {"300 K": [-505, -309, -131, -24], "600 K": [-595, -397, -206, -57], "900 K": [-649, -451, -256, -89]}, "seebeck_coefficient_by_axis_microvolt_per_K": {"best conducting": {"300 K": [-560, -363, -178, -61], "600 K": [-660, -462, -269, -112], "900 K": [-720, -522, -327, -152]}, "second": {"300 K": [-559, -362, -177, -59], "600 K": [-657, -459, -266, -108], "900 K": [-714, -516, -320, -142]}, "third": {"300 K": [-550, -353, -166, -28], "600 K": [-630, -432, -237, -68], "900 K": [-677, -479, -283, -106]}}, "conductivity_over_relaxation_time_1e18_per_ohm_m_s": {"300 K": [0.032, 0.32, 3.2, 28], "600 K": [0.031, 0.3, 3.0, 28], "900 K": [0.029, 0.29, 2.8, 26]}, "conductivity_over_relaxation_time_by_axis_1e18_per_ohm_m_s": {"best conducting": {"300 K": [0.053, 0.53, 5.3, 50], "600 K": [0.052, 0.52, 5.1, 49], "900 K": [0.05, 0.5, 5.0, 48]}, "second": {"300 K": [0.027, 0.27, 2.7, 25], "600 K": [0.026, 0.26, 2.6, 25], "900 K": [0.025, 0.25, 2.5, 23]}, "third": {"300 K": [0.016, 0.16, 1.6, 10], "600 K": [0.014, 0.14, 1.3, 9.1], "900 K": [0.011, 0.11, 1.1, 8.0]}}, "fermi_level_above_the_conduction_band_bottom_eV": {"300 K": [-0.1, -0.04, 0.03, 0.2], "600 K": [-0.26, -0.14, -0.01, 0.18], "900 K": [-0.45, -0.27, -0.08, 0.16]}, "conductivity_mass_in_electron_masses": {"300 K": [0.87, 0.88, 0.89, 0.99], "600 K": [0.92, 0.92, 0.93, 1.0], "900 K": [0.98, 0.98, 0.99, 1.1]}, "seebeck_mass_in_electron_masses": {"300 K": [1.7, 1.7, 1.7, 1.9], "600 K": [1.7, 1.7, 1.8, 1.9], "900 K": [1.8, 1.8, 1.8, 1.9]}, "highest_power_factor_over_relaxation_time_1e10_W_per_m_K2_s": {"300 K": 10, "600 K": 31, "900 K": 55}, "doping_at_that_power_factor_per_cm3": {"300 K": 2e+20, "600 K": 8e+20, "900 K": 1e+21}, "seebeck_coefficient_at_that_power_factor_microvolt_per_K": {"300 K": -129, "600 K": -118, "900 K": -144}, "gap_of_these_bands_eV": 5.02}, "ground_state": {"method": "r²SCAN", "program": "dft", "energy_above_hull_meV_per_atom": 16, "magnetic_order": "none"}, "notes_on_the_results": {"notes": ["The bands are r²SCAN's, corrected by a fit to HSE06's own levels at 86 k-points. Near the edges the fit misses a point that is left out of it by about 11 meV, on average.", "The bands have a gap of 5.02 eV, against a gap of 3.97 eV in r²SCAN with spin–orbit coupling.", "Within 0.3 eV of their bottom, the conduction bands have minima at the zone-boundary point k = (0.5, 0.5, 0) (2 valleys) and at Γ (one valley, 0.27 eV higher). Here k is in the reciprocal axes of the conventional cell. Valleys with a barrier of under 15 meV between them count as one.", "The highest power factor is sought among the dopings of 10¹⁷ to 10²¹ per cm³ that give the coefficient the carriers' own sign, and leave the Fermi level within 0.5 eV of the gap. At 900 K it is still rising at one of those limits."]}, "run_times": {"this_property": ["r²SCAN+SOC single point with band energies, 3 runs (6 atoms, 96 k-points): from 8 s (bands at 32 k-points) to 20 s (bands at 115 k-points) on 16 vCPUs (AMD EPYC), summing to 37 s.", "r²SCAN+SOC single point with band energies, 3 runs (6 atoms, 96 k-points): from 12 s (bands at 18 k-points) to 25 s (bands at 10 k-points) on 4 vCPUs, summing to 50 s.", "Gaussian-process model of a hybrid's correction to the bands, 4 runs: 2 s each on 4 vCPUs (AMD EPYC), summing to 8 s.", "HSE06+SOC single point with band energies, 3 runs (6 atoms, 50 k-points, light settings): from 22 s (bands at 20 k-points) to 29 s (bands at 28 k-points) on 16 vCPUs (AMD EPYC), summing to 78 s.", "BoltzTraP2, band interpolation and Boltzmann transport (6 atoms, 5 bands, 311 irreducible k-points): 10 s on 4 vCPUs (AMD EPYC).", "BoltzTraP2, band interpolation and search for valleys (6 atoms, 5 bands, 311 irreducible k-points): 7 s on 4 vCPUs (AMD EPYC).", "Together these used 36 vCPU-minutes."]}}